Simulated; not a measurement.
{"formula": "CaCuP2", "space_group": "Cmcm", "property": "Bader charges", "method": {"name": "r²SCAN, with Bader's analysis of the density", "program": "our DFT code", "known_error": "In our tests on over 100 crystals, our DFT code's and VASP's mean charges of an element differed by 0.01 e in the median, and by about 0.3 e at most, in perchlorates, where our DFT code's match a calculation with all the electrons."}, "notes": ["Sites are numbered by element in the order of the structure's list, and are given only where an element's atoms differ by 0.05 e or more.", "A Bader charge is not an oxidation state: in a salt it's usually smaller, and in an alloy it also counts how the atoms share the space.", "Our own script averages the atoms' charges, and gives any maximum of the density on a bond between two like atoms of a non-metal or metalloid to those atoms.", "Electrons between the atoms, as in an electride, count as an atom's unless the density has a maximum there."], "structure": {"cell": {"a": 4.119, "b": 15.545, "c": 4.339}, "sites": [["Ca", "4c", 0, 0.1045, 0.25], ["Cu", "4c", 0, 0.322, 0.25], ["P", "4c", 0, 0.4704, 0.25], ["P", "4c", 0, 0.7471, 0.25]], "relaxed_in": "r²SCAN", "starting_structure": "a calculated one from the Alexandria database"}, "values": {"mean_charges_e": {"Ca": 1.44, "Cu": 0.14, "P": -0.79}, "charges_of_unlike_sites_e": {"P1": -0.87, "P2": -0.71}, "mean_basin_volumes_Å3": {"Ca": 13.2, "Cu": 13.0, "P": 21.6}}, "ground_state": {"method": "r²SCAN", "program": "our DFT code", "energy_above_hull_meV_per_atom": 121, "magnetic_order": "none"}, "run_times": {"this_property": ["Our DFT code, r²SCAN single point with Bader charges (8 atoms, 672 k-points): 25 s on 4 vCPUs (AMD EPYC)."]}}